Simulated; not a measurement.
{"molecule": "MnCp(CO)2(OH2)", "what": "The cross section and rate for the ionisation of aquadicarbonyl(cyclopentadienyl)manganese by electrons, with its polarisability, in the gas", "formula": "C7H7MnO3", "ligands": {"Cp": "cyclopentadienyl", "CO": "carbonyl", "OH2": "aqua"}, "about": "Each species is calculated as one molecule in vacuum, in its lowest form found. Molecules are chosen to fill series, and some have never been made.", "series": ["The ions of MnCp(CO)2L (L neutral), in the gas"], "method": {"structure": "The lowest form found of the neutral, a singlet, from starts that the learned potential OrbMol-v2 proposed. It was relaxed in ωB97X-D3(BJ), in PySCF.", "cross_section": "The binary-encounter-Bethe (BEB) model of Kim and Rudd (Phys. Rev. A 50, 3954), a formula with no fitted constant, on the binding and kinetic energies of Hartree–Fock orbitals from PySCF 2.15.1. Those are in def2-TZVP. The level with the largest share (69%) of the orbital that ωB97X-D3(BJ)'s ion lacks is moved to ωB97M-V's vertical ionisation energy, as is any that lies above that, and the others keep Hartree–Fock's energies, which are often too deep. The rates depend strongly on those levels, so they're rougher than the peak. It's the total over all the ions that a collision gives, but leaves out excitation followed by autoionisation. Orbitals of like energies are listed together. Atoms beyond Ne have that basis uncontracted, and SBKJC core potentials, after Huo and Kim (Chem. Phys. Lett. 319, 576). Ionisation from those cores is left out.", "on_G₀W₀'s_levels": "The same sum, on ωB97X-D3(BJ)'s orbitals in that basis, with their binding energies from PySCF's G₀W₀ (density-fitted, by analytic continuation), and with no level moved. Each estimates a band of the photoelectron spectrum, without spin–orbit coupling, though beyond about 20 eV a real band often breaks up into satellites. Levels that DFT puts deeper than 40 eV only keep DFT's energies, and are marked so. A level's make-up is Löwdin's, in the free atoms' orbitals.", "dipole_and_polarisability": "ωB97M-V without its VV10 term, in PySCF, with all electrons in x2c-TZVPPall and diffuse functions. The polarisability is the electronic part alone, from the dipole in small static fields."}, "checks_against_measurements": ["On 1 measured peak cross section of a transition metal's compound, BEB on Hartree–Fock's levels is off by 0.30 Å² (2.0%), but that is too few to judge. BEB on G₀W₀'s levels is off by 9.7%.", "The rates, and the cross sections away from the peak, aren't checked.", "On 23 measured first photoelectron bands of transition metals' compounds (mostly closed shells), G₀W₀ is off by a mean of 0.25 eV (2.6%) and at most 0.7 eV, which passes the limit of 5% that was set beforehand. Their deeper levels aren't checked.", "On 16 measured polarisabilities (of hydrides, halides, three metallocenes and OsO4), ωB97M-V is off by a mean of 0.31 Å³ (3.6%), which passes the limit of 6% that was set beforehand, as do its trends. It had no case like this one, so this counts as unchecked."], "vertical_ionisation_energy_eV": {"ωB97M-V": 6.67, "PBE0-D3(BJ)": 6.68, "r²SCAN-D4": 6.84, "B2GP-PLYP-D3(BJ)": 7.39}, "Hartree–Fock_orbitals_[binding_eV,kinetic_eV,electrons]": [[8.4, 72.3, 2], [8.7, 48.2, 2], [9.6, 72.0, 2], [10.6, 125.3, 2, "moved to the ionisation energy"], [10.8, 139.3, 2], [14.0, 36.9, 4], [14.2, 37.2, 2], [14.9, 35.6, 4], [15.8, 59.6, 4], [16.6, 53.1, 6], [16.9, 52.2, 2], [17.7, 53.9, 2], [18.1, 52.2, 2], [19.2, 28.9, 2], [20.0, 36.5, 4], [21.0, 64.5, 2], [21.2, 53.9, 2], [21.5, 63.8, 2], [26.0, 41.4, 4], [31.8, 38.6, 2], [38.5, 71.5, 2], [40.0, 76.8, 4], [66.3, 93.1, 6], [104.0, 50.9, 2], [306.4, 436.0, 14], [561.2, 794.4, 6]], "BEB_cross_section_Å²": {"8 eV": 0.155, "10 eV": 0.789, "12 eV": 1.72, "15 eV": 3.14, "20 eV": 6.73, "30 eV": 13.3, "50 eV": 19.5, "70 eV": 21.5, "100 eV": 21.7, "200 eV": 18.4, "500 eV": 11.4, "1000 eV": 7.06}, "its_peak": {"eV": 88, "Å²": 21.8}, "BEB_rate_coefficient_for_Maxwellian_electrons_m³_per_s": {"kT = 2 eV": {"value": 9.6e-16, "with_the_methods'_highest_and_lowest_ionisation_energies": [8e-16, 9.6e-16]}, "kT = 3 eV": {"value": 5.4e-15, "with_the_methods'_highest_and_lowest_ionisation_energies": [4.9e-15, 5.4e-15]}, "kT = 5 eV": {"value": 2.8e-14, "with_the_methods'_highest_and_lowest_ionisation_energies": [2.7e-14, 2.8e-14]}, "kT = 10 eV": {"value": 1.4e-13, "with_the_methods'_highest_and_lowest_ionisation_energies": [1.4e-13, 1.4e-13]}}, "on_G₀W₀'s_levels": {"G₀W₀_levels_[binding_eV,kinetic_eV,electrons,make-up]": [[6.8, 117.0, 2, "68% Mn 3d, 22% C 2p"], [7.2, 110.3, 2, "63% Mn 3d, 20% C 2p"], [7.4, 130.0, 2, "76% Mn 3d"], [9.2, 53.7, 4, "73% C 2p, 21% Mn 3d"], [12.7, 43.0, 2, "66% C 2p"], [13.1, 37.3, 4, "77% C 2p"], [13.4, 49.0, 2, "48% C 2p"], [13.8, 59.3, 2, "82% O 2p"], [13.9, 37.1, 2, "67% C 2p, 25% H 1s"], [13.9, 52.4, 2, "41% C 2p, 20% O 2p"], [14.6, 53.7, 6, "63% O 2p, 31% C 2p"], [14.8, 50.9, 2, "55% O 2p, 35% C 2p"], [15.2, 54.0, 2, "48% O 2p, 27% C 2p"], [16.2, 55.1, 2, "69% O 2p"], [17.5, 28.9, 2, "53% C 2p, 28% H 1s"], [17.7, 67.3, 2, "49% O 2p"], [18.0, 39.3, 4, "45% C 2p, 24% C 2s"], [18.1, 59.8, 2, "34% O 2p, 27% C 2s"], [20.0, 50.1, 2, "69% O 2p, 27% H 1s"], [22.5, 42.5, 4, "55% C 2s, 30% C 2p"], [27.0, 39.4, 2, "62% C 2s, 25% C 2p"], [33.5, 76.0, 6, "62% O 2s"], [57.3, 92.8, 6, "98% Mn 3p", "DFT's"], [89.9, 50.7, 2, "95% Mn 3s", "DFT's"], [280.4, 435.4, 14, "99% C 1s", "DFT's"], [524.3, 793.8, 6, "100% O 1s", "DFT's"]], "BEB_cross_section_Å²": {"8 eV": 0.283, "10 eV": 1.12, "12 eV": 2.18, "15 eV": 4.23, "20 eV": 9.08, "30 eV": 16.7, "50 eV": 23.5, "70 eV": 25.4, "100 eV": 25.4, "200 eV": 21.2, "500 eV": 13.0, "1000 eV": 8.06}, "its_peak": {"eV": 84, "Å²": 25.7}, "BEB_rate_coefficient_for_Maxwellian_electrons_m³_per_s": {"kT = 2 eV": 1.3e-15, "kT = 3 eV": 7.3e-15, "kT = 5 eV": 3.7e-14, "kT = 10 eV": 1.8e-13}, "agreement": "Its first level, at 6.84 eV, is 3% above ωB97M-V's vertical ionisation energy. Its peak is 17% above that on Hartree–Fock's levels, and its rate at kT = 3 eV is 35% above theirs."}, "in_ωB97M-V": {"dipole_moment_D": 3.48, "mean_polarisability_Å³": 17.1}, "atoms_in_ωB97X-D3(BJ)_Å": "Mn 0.000 0.000 0.000; C 1.519 1.391 -0.477; C 1.343 1.342 0.929; C 0.003 1.766 1.227; C -0.624 2.076 -0.006; C 0.289 1.844 -1.066; H 2.432 1.137 -1.015; H 2.099 1.048 1.656; H -0.438 1.863 2.218; H -1.666 2.372 -0.126; H 0.104 2.009 -2.127; C 0.273 -1.187 1.310; O 0.533 -1.901 2.179; C 0.606 -1.106 -1.269; O 1.084 -1.764 -2.087; O -2.081 -0.459 -0.280; H -2.181 -0.928 -1.117; H -2.356 -1.085 0.400", "run_times": ["ωB97X-D3(BJ) relaxations of a neutral species, with its vibrations, and its single points in four functionals and with spin–orbit coupling, and its ions at that structure, its Hartree–Fock orbitals and its dipole in small fields, in PySCF (18 atoms): 2,079 s on 8 vCPUs (AMD EPYC).", "ωB97X-D3(BJ) single points of a neutral and its cation, with the neutral's Hartree–Fock orbitals and G0W0 levels, in PySCF (18 atoms): 546 s on 8 vCPUs (AMD EPYC)."]}